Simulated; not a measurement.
{"formula": "EuWO4", "space_group": "I4_1/a", "property": "permittivity and refractive index", "units": {}, "notes": ["The starting structure is a calculated one from the Open Quantum Materials Database, with 12 atoms in the primitive cell.", "Each ground state has the lowest of a few collinear magnetic orders, which needn't be the real crystal's.", "A method without structure_from relaxed the crystal itself. Its time sums all of its runs on this crystal, with any search of magnetic orders. A method with structure_from starts from that ground state, whose runs its time leaves out, and so does one with relaxed_again_from, which then relaxes the crystal by its own method. Runs on elements and free atoms, which many crystals share, are mostly left out too. Machines differ, so like runs' times can differ severalfold. K-points are counted before symmetry."], "calculated": {"the local density approximation": [{"method": "LDA", "program": "our DFT code", "structure_from": "LDA", "calculation": "the dielectric response", "magnetic_order_of_its_ground_state": "antiferromagnetic", "qualified_as": {"refractive index": "of the electrons alone, at long wavelengths", "birefringence": "of the electrons alone, at long wavelengths; in size"}, "caution": "Some of these results are doubtful; see the notes after them.", "values": {"static permittivity": 24.0, "electronic permittivity": 17.3, "refractive index": 4.16, "birefringence": 0.678}, "details": {"static permittivity": "a mean over directions, with 26.5 along a and 19 along c of the calculated I4_1/a cell", "electronic permittivity": "a mean over directions, with 19.1 along a and 13.6 along c of the calculated I4_1/a cell", "refractive index": "a mean over directions, with 4.37 along a and 3.69 along c of the calculated I4_1/a cell"}, "vCPU_hours": 1.7, "longest_run": "Our DFT code, LDA DFPT Γ-point phonons, permittivity and Born charges with their ground state (12 atoms, 245 k-points, 384-point k-mesh for the field's response in a reduced basis, spin-polarised): 6.5 min on 16 vCPUs (AMD EPYC)", "notes_on_the_results": {"notes": ["In LDA, whose gaps are usually too narrow, the least direct gap is only 0.32 eV, so the index and the figures that follow from it may be too large."]}}], "GGAs": [{"method": "RPBE", "program": "our DFT code", "structure_from": "RPBE", "calculation": "the dielectric response", "magnetic_order_of_its_ground_state": "ferromagnetic", "qualified_as": {"refractive index": "of the electrons alone, at long wavelengths", "birefringence": "of the electrons alone, at long wavelengths; in size"}, "caution": "Some of these results are doubtful; see the notes after them.", "values": {"static permittivity": 14.5, "electronic permittivity": 7.72, "refractive index": 2.78, "birefringence": 0.164}, "details": {"static permittivity": "a mean over directions, with 15.3 along a and 13 along c of the calculated I4_1/a cell", "electronic permittivity": "a mean over directions, with 8.02 along a and 7.12 along c of the calculated I4_1/a cell", "refractive index": "a mean over directions, with 2.83 along a and 2.67 along c of the calculated I4_1/a cell"}, "vCPU_hours": 1.2, "longest_run": "Our DFT code, RPBE DFPT Γ-point phonons, permittivity and Born charges with their ground state (12 atoms, 200 k-points, 480-point k-mesh for the field's response in a reduced basis, spin-polarised): 4.5 min on 16 vCPUs (AMD EPYC)", "notes_on_the_results": {"notes": ["In RPBE, whose gaps are usually too narrow, the least direct gap is only 0.30 eV, so the index and the figures that follow from it may be too large."]}}], "meta-GGAs": [{"method": "r²SCAN with independent particles and r²SCAN's gap", "program": "our DFT code", "structure_from": "r²SCAN", "calculation": "an absorption spectrum", "magnetic_order_of_its_ground_state": "ferromagnetic", "qualified_as": {"electronic permittivity": "a mean over directions", "refractive index": "at long wavelengths; a mean over directions", "birefringence": "at long wavelengths; in size"}, "notes": ["r²SCAN misplaces the f levels of Eu, so the transitions from or to them are unreliable."], "values": {"electronic permittivity": 10.7, "refractive index": 3.27, "birefringence": 0.268}, "vCPU_hours": 0.74, "longest_run": "Our DFT code, r²SCAN single point with independent-particle optics (12 atoms, 432 k-points, 71 empty bands, spin-polarised): 2.4 min on 16 vCPUs (AMD EPYC)"}], "functionals with a Hubbard U": [{"method": "PBEsol+U", "program": "VASP 6.6.1", "relaxed_again_from": "r²SCAN", "calculation": "the dielectric response", "magnetic_order_of_its_ground_state": "ferromagnetic", "qualified_as": {"static permittivity": "on the crystal relaxed again in that", "electronic permittivity": "on the crystal relaxed again in that", "refractive index": "of the electrons alone, at long wavelengths, on the crystal relaxed again in that", "birefringence": "of the electrons alone, at long wavelengths, on the crystal relaxed again in that; in size"}, "notes": ["VASP calculated the response to a field by perturbation theory, and the vibrations at Γ from displacements in PBEsol+U, for the crystal as our DFT code relaxed it, in its magnetic order."], "values": {"static permittivity": 11.2, "electronic permittivity": 3.91, "refractive index": 1.98, "birefringence": 0.00295}, "details": {"static permittivity": "a mean over directions, with 12.3 along a and 9.19 along c of the calculated I4_1/a cell", "electronic permittivity": "a mean over directions, with 3.91 along a and 3.92 along c of the calculated I4_1/a cell"}, "notes_on_the_results": {"notes": ["The U on europium was fitted here to EuO's measured band gap, on which the electrons' permittivity depends, though not to any measured permittivity."]}}, {"method": "PBEsol+U", "program": "our DFT code", "relaxed_again_from": "r²SCAN", "calculation": "the dielectric response", "magnetic_order_of_its_ground_state": "ferromagnetic", "qualified_as": {"static permittivity": "on the crystal relaxed again in that, with a U of 8.8 eV on Eu and 6.2 eV on W", "electronic permittivity": "on the crystal relaxed again in that, with a U of 8.8 eV on Eu and 6.2 eV on W", "refractive index": "of the electrons alone, at long wavelengths, on the crystal relaxed again in that, with a U of 8.8 eV on Eu and 6.2 eV on W", "birefringence": "of the electrons alone, at long wavelengths, on the crystal relaxed again in that, with a U of 8.8 eV on Eu and 6.2 eV on W; in size"}, "values": {"static permittivity": 10.2, "electronic permittivity": 3.97, "refractive index": 1.99, "birefringence": 0.00121}, "details": {"static permittivity": "a mean over directions, with 10.8 along a and 9.03 along c of the calculated I4_1/a cell", "electronic permittivity": "a mean over directions, with 3.97 along a and 3.96 along c of the calculated I4_1/a cell"}, "vCPU_hours": 0.68, "longest_run": "Our DFT code, PBEsol+U DFPT Γ-point phonons, permittivity and Born charges with their ground state (12 atoms, 75 k-points, spin-polarised): 1.8 min on 16 vCPUs (AMD EPYC)", "notes_on_the_results": {"notes": ["The U on europium was fitted here to EuO's measured band gap, on which the electrons' permittivity depends, though not to any measured permittivity."]}}], "hybrid functionals": [{"method": "B3LYP", "program": "our DFT code", "structure_from": "B3LYP", "calculation": "the dielectric response", "magnetic_order_of_its_ground_state": "ferromagnetic, undecided", "qualified_as": {"refractive index": "of the electrons alone, at long wavelengths", "birefringence": "of the electrons alone, at long wavelengths; in size"}, "values": {"static permittivity": 9.65, "electronic permittivity": 3.76, "refractive index": 1.94, "birefringence": 0.0205}, "details": {"static permittivity": "a mean over directions, with 10.1 along a and 8.79 along c of the calculated I4_1/a cell", "electronic permittivity": "a mean over directions, with 3.78 along a and 3.7 along c of the calculated I4_1/a cell", "refractive index": "a mean over directions, with 1.94 along a and 1.92 along c of the calculated I4_1/a cell"}, "vCPU_hours": 6.7, "longest_run": "Our DFT code, B3LYP DFPT Γ-point phonons with their ground state (12 atoms, 3×3×3 k-mesh, spin-polarised): 9.9 min on 16 vCPUs (Intel Xeon)"}, {"method": "HSE06", "program": "our DFT code", "structure_from": "HSE06", "calculation": "the dielectric response", "magnetic_order_of_its_ground_state": "ferromagnetic, undecided", "qualified_as": {"refractive index": "of the electrons alone, at long wavelengths", "birefringence": "of the electrons alone, at long wavelengths; in size"}, "values": {"static permittivity": 9.54, "electronic permittivity": 3.7, "refractive index": 1.92, "birefringence": 0.0145}, "details": {"static permittivity": "a mean over directions, with 10 along a and 8.55 along c of the calculated I4_1/a cell", "electronic permittivity": "a mean over directions, with 3.71 along a and 3.66 along c of the calculated I4_1/a cell", "refractive index": "a mean over directions, with 1.93 along a and 1.91 along c of the calculated I4_1/a cell"}, "vCPU_hours": 13, "longest_run": "Our DFT code, HSE06 DFPT permittivity and Born charges with their ground state (12 atoms, 4×4×4 k-mesh, 4×4×4 k-mesh for the field's response in a reduced basis, 3×3×3 k-mesh for the exact exchange in that response, spin-polarised): 18 min on 32 vCPUs (AMD EPYC)"}, {"method": "HSE06", "program": "our DFT code", "structure_from": "r²SCAN", "calculation": "the electrons' response", "magnetic_order_of_its_ground_state": "ferromagnetic", "qualified_as": {"electronic permittivity": "on the structure from r²SCAN", "refractive index": "on the structure from r²SCAN, of the electrons alone, at long wavelengths", "birefringence": "on the structure from r²SCAN, of the electrons alone, at long wavelengths; in size"}, "values": {"electronic permittivity": 4.19, "refractive index": 2.05, "birefringence": 0.0396}, "details": {"electronic permittivity": "a mean over directions, with 4.24 along a and 4.08 along c of the calculated I4_1/a cell", "refractive index": "a mean over directions, with 2.06 along a and 2.02 along c of the calculated I4_1/a cell"}, "vCPU_hours": 11, "longest_run": "Our DFT code, HSE06 DFPT permittivity and Born charges with their ground state (12 atoms, 4×4×4 k-mesh, 4×4×4 k-mesh for the field's response in a reduced basis, 3×3×3 k-mesh for the exact exchange in that response, spin-polarised): 20 min on 32 vCPUs (AMD EPYC)"}, {"method": "HSE06+D3", "program": "our DFT code", "structure_from": "HSE06+D3", "calculation": "the dielectric response", "magnetic_order_of_its_ground_state": "ferromagnetic, undecided", "qualified_as": {"refractive index": "of the electrons alone, at long wavelengths", "birefringence": "of the electrons alone, at long wavelengths; in size"}, "caution": "Some of these results are doubtful; see the notes after them.", "values": {"static permittivity": 9.37, "electronic permittivity": 3.92, "refractive index": 1.98, "birefringence": 0.0197}, "details": {"static permittivity": "a mean over directions, with 9.91 along a and 8.28 along c of the calculated I4_1/a cell", "electronic permittivity": "a mean over directions, with 3.94 along a and 3.87 along c of the calculated I4_1/a cell", "refractive index": "a mean over directions, with 1.99 along a and 1.97 along c of the calculated I4_1/a cell"}, "vCPU_hours": 22, "longest_run": "Our DFT code, HSE06 DFPT permittivity and Born charges with their ground state (12 atoms, 4×4×4 k-mesh, 4×4×4 k-mesh for the field's response in a reduced basis, 3×3×3 k-mesh for the exact exchange in that response, spin-polarised): 36 min on 32 vCPUs (Intel Xeon)", "notes_on_the_results": {"notes": ["D3's coefficients change steeply with this crystal's size, which may have given it a false cell, energy, modulus or magnetic order."]}}, {"method": "HSEsol", "program": "our DFT code", "structure_from": "HSEsol", "calculation": "the dielectric response", "magnetic_order_of_its_ground_state": "ferromagnetic, undecided", "qualified_as": {"refractive index": "of the electrons alone, at long wavelengths", "birefringence": "of the electrons alone, at long wavelengths; in size"}, "values": {"static permittivity": 9.53, "electronic permittivity": 4.02, "refractive index": 2.0, "birefringence": 0.0201}, "details": {"static permittivity": "a mean over directions, with 10.1 along a and 8.45 along c of the calculated I4_1/a cell", "electronic permittivity": "a mean over directions, with 4.04 along a and 3.96 along c of the calculated I4_1/a cell", "refractive index": "a mean over directions, with 2.01 along a and 1.99 along c of the calculated I4_1/a cell"}, "vCPU_hours": 11, "longest_run": "Our DFT code, HSEsol DFPT permittivity and Born charges with their ground state (12 atoms, 4×4×4 k-mesh, 4×4×4 k-mesh for the field's response in a reduced basis, 3×3×3 k-mesh for the exact exchange in that response, spin-polarised): 16 min on 32 vCPUs (AMD EPYC)"}, {"method": "PBE0", "program": "our DFT code", "structure_from": "PBE0", "calculation": "the dielectric response", "magnetic_order_of_its_ground_state": "ferromagnetic, undecided", "qualified_as": {"refractive index": "of the electrons alone, at long wavelengths", "birefringence": "of the electrons alone, at long wavelengths; in size"}, "values": {"static permittivity": 9.5, "electronic permittivity": 3.68, "refractive index": 1.92, "birefringence": 0.0141}, "details": {"static permittivity": "a mean over directions, with 10 along a and 8.51 along c of the calculated I4_1/a cell", "electronic permittivity": "a mean over directions, with 3.7 along a and 3.64 along c of the calculated I4_1/a cell", "refractive index": "a mean over directions, with 1.92 along a and 1.91 along c of the calculated I4_1/a cell"}, "vCPU_hours": 10, "longest_run": "Our DFT code, PBE0 DFPT Γ-point phonons with their ground state (12 atoms, 3×3×3 k-mesh, spin-polarised): 14 min on 16 vCPUs (Intel Xeon)"}, {"method": "r²SCAN with independent particles and HSE06's gap", "program": "our DFT code", "structure_from": "r²SCAN", "calculation": "an absorption spectrum", "magnetic_order_of_its_ground_state": "ferromagnetic", "qualified_as": {"electronic permittivity": "a mean over directions", "refractive index": "at long wavelengths; a mean over directions", "birefringence": "at long wavelengths; in size"}, "notes": ["r²SCAN misplaces the f levels of Eu, so the transitions from or to them are unreliable."], "values": {"electronic permittivity": 5.97, "refractive index": 2.44, "birefringence": 0.112}, "vCPU_hours": 0.95, "longest_run": "Our DFT code, r²SCAN single point with independent-particle optics (12 atoms, 432 k-points, 71 empty bands, spin-polarised): 2.2 min on 16 vCPUs (AMD EPYC)"}]}, "without_a_value": [{"methods": ["the dielectric response, on r²SCANh in our DFT code"], "why": "It ran, and gave no value of this that we count. Its report says: A magnet's response isn't set up here in r²SCANh, and r²SCAN gave no gap of 0.3 eV or more."}, {"methods": ["the dielectric response, on r²SCAN0 in our DFT code"], "why": "It ran, and gave no value of this that we count. Its report says: A magnet's response isn't set up here in r²SCAN0, and r²SCAN gave no gap of 0.3 eV or more."}, {"methods": ["the dielectric response, on PBEsol in our DFT code"], "why": "It ran, and gave no value of this that we count. Its report says: This tool's values are printed only as calculated, and are too unsure to count as results. In PBEsol the least direct gap is only 0.15 eV, which is under the limit that we set for relying on the response to a field."}, {"methods": ["the dielectric response, on revPBE in our DFT code"], "why": "It ran, and gave no value of this that we count. Its report says: This tool's values are printed only as calculated, and are too unsure to count as results. In revPBE the least direct gap is only 0.27 eV, which is under the limit that we set for relying on the response to a field."}, {"methods": ["the dielectric response, on BLYP in our DFT code"], "why": "It ran, and gave no value of this that we count. Its report says: This tool's values are printed only as calculated, and are too unsure to count as results. In BLYP the least direct gap is only 0.17 eV, which is under the limit that we set for relying on the response to a field."}, {"methods": ["the dielectric response, on revPBE+D3 in our DFT code"], "why": "It ran, and gave no value of this that we count. Its report says: This tool's values are printed only as calculated, and are too unsure to count as results. In revPBE+D3 the least direct gap is only 0.19 eV, which is under the limit that we set for relying on the response to a field."}, {"methods": ["the dielectric response, on r²SCAN+rVV10 in our DFT code"], "why": "It ran, and gave no value of this that we count. Its report says: In r²SCAN+rVV10 the gap is under 0.3 eV."}, {"methods": ["the dielectric response, on r²SCAN+D3 in our DFT code"], "why": "It ran, and gave no value of this that we count. Its report says: In r²SCAN+D3 the gap is under 0.3 eV."}, {"methods": ["the dielectric response, on r²SCAN+D4 in our DFT code"], "why": "It ran, and gave no value of this that we count. Its report says: In r²SCAN+D4 the gap is under 0.3 eV."}, {"methods": ["the dielectric response, on PBE in our DFT code"], "why": "It ran, and gave no value of this that we count. Its report says: This tool's values are printed only as calculated, and are too unsure to count as results. In PBE the least direct gap is only 0.19 eV, which is under the limit that we set for relying on the response to a field."}, {"methods": ["the dielectric response, on PBE+D3 in our DFT code"], "why": "It ran, and gave no value of this that we count. Its report says: This tool's values are printed only as calculated, and are too unsure to count as results. In PBE+D3 the least direct gap is only 0.16 eV, which is under the limit that we set for relying on the response to a field."}, {"methods": ["the dielectric response, on PBE+U in our DFT code"], "why": "Our set-up doesn't run it: A permittivity needs an insulator, and this crystal has no gap, or almost none. That goes by its ground state in PBE+U, and not by the real crystal."}, {"methods": ["the electrons' response (functional: pbesol), on r²SCAN in our DFT code"], "why": "It ran, and gave no value of this that we count. Its report says: This tool's values are printed only as calculated, and are too unsure to count as results. In PBEsol the least direct gap is under 0.3 eV, which is the limit that we set for relying on the response to a field."}, {"methods": ["the electrons' response (functional: r2scan), on r²SCAN in our DFT code"], "why": "Our set-up doesn't run it: The response to a field isn't set up here in r²SCAN for a magnet."}, {"methods": ["an absorption spectrum (gap: G0W0)"], "why": "Our set-up doesn't run it: VASP has no PAW file for GW of Eu."}, {"methods": ["an absorption spectrum with spin–orbit coupling, on r²SCAN in our DFT code"], "why": "Our set-up doesn't run it: A magnet's spectrum with spin–orbit coupling hasn't been set up here."}]}